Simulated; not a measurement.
{"formula": "K2Te4O9", "space_group": "P2_1/c", "property": "relaxed structure and formation energy", "method": {"name": "r²SCAN", "program": "our DFT code", "known_error": "On oxides and halides in our tests, it missed measured formation enthalpies by 0.07 eV per atom and volumes by 1% on average. Its competing phases and elements may have used any of our builds. Put on one zero, their energies agreed within 0.13 meV per atom in nine of ten, but about one magnetic run in fifty ended in another state."}, "notes": ["A learned potential took the relaxation's first steps, and DFT finished it. No distortion of lower symmetry was looked for, except any that an order of spins or orbitals brings, so the crystal may be unstable against one.", "The values with spin–orbit coupling rest on a further run, with no atom moved. All the others leave it out. In our tests on six compounds, our DFT code and VASP differed by 0.01 eV per atom on average in the coupling's effect on the formation energy.", "The hull is built from a list of measured and predicted phases of these elements, in the same method. Most of those were relaxed by a learned potential and then loosely by DFT, which in a few left the potential's cell as it was.", "A label such as K1 counts that element's sites, in the structure's order.", "The formation energy is relative to bcc K, trigonal Te and O₂ molecules.", "Our list of phases has no other structure of this formula, so none was compared.", "The gap in r²SCAN is typically 20 to 30% too narrow, by our tests."], "structure": {"cell": {"a": 7.574, "b": 17.93, "c": 8.018, "beta": 106.95}, "sites": [["K", "4e", 0.1267, 0.0885, 0.1378], ["K", "4e", 0.1574, 0.7454, 0.1272], ["Te", "4e", 0.1754, 0.0913, 0.6768], ["Te", "4e", 0.3593, 0.5787, 0.3499], ["Te", "4e", 0.38, 0.2404, 0.9596], ["Te", "4e", 0.3942, 0.5834, 0.9104], ["O", "4e", 0.1299, 0.1589, 0.8363], ["O", "4e", 0.1635, 0.006, 0.8292], ["O", "4e", 0.2022, 0.2034, 0.5204], ["O", "4e", 0.2088, 0.6448, 0.4156], ["O", "4e", 0.2601, 0.5913, 0.1014], ["O", "4e", 0.3899, 0.0576, 0.4206], ["O", "4e", 0.4075, 0.6915, 0.9177], ["O", "4e", 0.4376, 0.089, 0.7633], ["O", "4e", 0.4476, 0.1744, 0.1517]], "relaxed_in": "r²SCAN", "before_relaxation": {"source": "a calculated one from the Materials Project", "space_group": "P2_1/c", "cell": {"a": 7.566, "b": 17.828, "c": 7.975, "beta": 107.28}, "sites": [["K", "4e", 0.1257, 0.0893, 0.1356], ["K", "4e", 0.1582, 0.745, 0.1264], ["Te", "4e", 0.1738, 0.0916, 0.6726], ["Te", "4e", 0.3601, 0.5777, 0.3506], ["Te", "4e", 0.38, 0.2409, 0.9575], ["Te", "4e", 0.3924, 0.5821, 0.9085], ["O", "4e", 0.128, 0.1599, 0.8322], ["O", "4e", 0.1642, 0.0065, 0.8302], ["O", "4e", 0.2023, 0.2015, 0.5171], ["O", "4e", 0.2103, 0.6449, 0.4151], ["O", "4e", 0.2593, 0.5898, 0.1002], ["O", "4e", 0.3906, 0.0565, 0.4191], ["O", "4e", 0.4075, 0.6908, 0.9189], ["O", "4e", 0.4368, 0.0888, 0.7621], ["O", "4e", 0.446, 0.1749, 0.1515]]}}, "values": {"formation_energy_eV_per_atom": -1.331, "energy_above_hull_meV_per_atom": 0, "cohesive_energy_eV_per_atom": 3.75, "band_gap_eV": 3.42, "gap_is_direct": false, "least_direct_gap_eV": 3.45, "density_g_per_cm3": 4.67, "volume_Å3_per_atom": 17.36, "magnetic_order": "none", "formation_energy_with_spin_orbit_eV_per_atom": -1.317, "band_gap_with_spin_orbit_eV": 3.38, "least_direct_gap_with_spin_orbit_eV": 3.4, "dimensions_of_bonding": 3, "is_polar": false, "nearest_neighbours_Å": {"Te–O": 1.83, "K–O": 2.61}, "neighbours": {"K1": "6 O at 2.61 to 2.97 Å", "K2": "7 O at 2.70 to 3.03 Å [1 more O at 3.26 Å]", "Te1 and Te3": "4 O (3 at 1.86 to 2.03 and 1 at 2.37 to 2.41 Å)", "Te2 and Te4": "4 O at 1.83 to 2.26 Å", "O1": "2 Te at 1.87 and 2.37 Å (114° apart) and 2 K at 2.73 and 2.85 Å", "O2 and O7": "2 Te at 1.94 to 2.09 Å (117 to 130° apart) and 2 K at 2.78 to 3.03 Å", "O3 and O9": "2 Te (1 at 1.86 to 1.89 and 1 at 2.26 to 2.41 Å) (120 to 140° apart) and 1 K at 2.74 to 2.85 Å", "O4": "1 Te at 1.83 Å and 3 K (1 at 2.65, 1 at 2.70 and 1 at 2.87 Å)", "O5": "2 Te at 1.93 and 2.07 Å (129° apart) and 1 K at 2.89 Å", "O6": "1 Te at 1.85 Å and 1 K at 2.61 Å", "O8": "2 Te at 1.90 and 2.15 Å (121° apart)"}, "shortest_distances_of_other_pairs_Å": {"K–K": 3.92}, "lowest_mixture_of_other_formulas": [{"formula": "K2Te2O5", "space_group": "P2_1/c", "share_of_atoms": 0.6, "formation_energy_eV_per_atom": -1.487, "structure_is_from": "the Materials Project"}, {"formula": "TeO2", "space_group": "P4_32_12", "share_of_atoms": 0.4, "formation_energy_eV_per_atom": -1.056, "structure_is_from": "the Materials Project"}], "energy_above_that_mixture_meV_per_atom": -17}, "notes_on_the_results": {"notes": ["Through their 4 O, Te1 and Te3 each share corners with 4 Te (Te–O–Te 114 to 140°). Through their 4 O, Te2 and Te4 each share corners with 3 Te (Te–O–Te 117 to 130°). That count leaves out K.", "The relaxed crystal is itself among the listed phases, one from the Materials Project, and the Materials Project or the COD lists a sample in its space group.", "No moments survive from a start with parallel spins.", "The band gap is indirect, from the zone-boundary point k = (0.5, 0, 0) to Γ. The least direct gap lies at Γ. Here k is in the reciprocal axes of the conventional cell."]}, "run_times": {"relaxation_and_ground_state": ["The learned potential PET-MAD, first guess at the structure, which DFT may not use (60 atoms): 27 s on 4 vCPUs (AMD EPYC).", "Our DFT code, r²SCAN single point, 3 runs (60 atoms): from 13 s (8 k-points) to 28 s (48 k-points) on 16 vCPUs (AMD EPYC), summing to 65 s.", "Our DFT code, r²SCAN relaxation (60 atoms, 12 k-points, 9 steps): 40 s on 16 vCPUs (AMD EPYC).", "Our DFT code, r²SCAN single point with band energies, 2 runs (60 atoms, 12 k-points): 25 s (bands at 31 k-points) and 35 s (bands at 43 k-points) on 16 vCPUs (AMD EPYC).", "Our DFT code, r²SCAN+SOC single point with band energies (60 atoms, 8 k-points, bands at 13 k-points): 81 s on 16 vCPUs (AMD EPYC).", "Together these used 67 vCPU-minutes."]}}